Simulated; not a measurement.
{"formula": "Tm3FeSi3", "space_group": "C2/m", "property": "electric field gradients and quadrupole couplings", "method": {"name": "r²SCAN", "program": "our DFT code", "known_error": "In our tests on 74 crystals, none a known magnet or with a U, 83 quadrupole couplings lay typically 10% from the measured ones, but small ones can be far off, and in four salts with nearly degenerate d orbitals Fe's Mössbauer splittings were mostly 1.6 to 3 times too large."}, "notes": ["The gradients are for atoms at rest. Vzz is the tensor's principal value of largest size. A site's number counts its element's sites in the structure's order.", "The gradients are those of the magnetic state, whose order, uneven filling of the orbitals or slight distortion can give a site a gradient or an asymmetry that the structure's symmetry forbids. Where it makes a site's atoms differ, the largest is given.", "In our tests on five metals of lanthanides with 4f in the core, each relaxed in both codes, our DFT code's and VASP's gradients at atoms other than the lanthanide and Pt differed by up to a quarter, and small ones and their asymmetries by more.", "The remaining notes are on the crystal's structure and ground state.", "Tm is calculated as trivalent, with its 4f electrons held in the core, so their moment and levels are left out. Its PAW file is pslibrary's, regenerated with an added f projector that was set by agreement with VASP.", "r²SCAN puts the magnetic metals Cr, Fe and Co too low in energy beside many of their compounds, so one that has been made can seem unstable, most of all where that element is among its competing phases.", "r²SCAN can give a metal moments that are too large, or that the real one lacks, and can choose the wrong order."], "caution": "Some of these results are doubtful; see the notes after them.", "structure": {"cell": {"a": 10.324, "b": 4.131, "c": 13.37, "beta": 110.77}, "sites": [["Tm", "4i", 0.0256, 0, 0.3786], ["Tm", "4i", 0.1015, 0, 0.9208], ["Tm", "4i", 0.2474, 0, 0.2277], ["Fe", "4i", 0.2547, 0, 0.5901], ["Si", "4i", 0.362, 0, 0.4566], ["Si", "4i", 0.3856, 0, 0.9247], ["Si", "4i", 0.451, 0, 0.7625]], "relaxed_in": "r²SCAN", "starting_structure": "a calculated one from the Materials Project"}, "values": {"sites": {"Tm1": {"Vzz_1e21_V_per_m2": null}, "Tm2": {"Vzz_1e21_V_per_m2": null}, "Tm3": {"Vzz_1e21_V_per_m2": null}, "Fe": {"Vzz_1e21_V_per_m2": -2.73, "asymmetry": 0.65, "Vzz_axis": "at 80° to its shortest bond (to Si)"}, "Si1": {"Vzz_1e21_V_per_m2": 3.4, "asymmetry": 0.46}, "Si2": {"Vzz_1e21_V_per_m2": -2.77, "asymmetry": 0.33}, "Si3": {"Vzz_1e21_V_per_m2": 3.05, "asymmetry": 0.24}}}, "ground_state": {"method": "r²SCAN", "program": "our DFT code", "energy_above_hull_meV_per_atom": 2, "magnetic_order_without_4f_moments": "antiferromagnetic"}, "notes_on_the_results": {"notes": ["In 10²¹ V/m², Vzz comes out as −4.46 (asymmetry 0.06) at Tm1, −3.91 (asymmetry 0.84) at Tm2 and −4.71 (asymmetry 0.14) at Tm3. That isn't given as a value, since the 4f electrons are frozen as a round shell, which leaves out their own gradient.", "By Löwdin's projections, Fe's d orbitals hold 6.82 electrons, and dxy + dx²−y² − (dxz + dyz)/2 − dz² is −0.09, with z along the axis of Vzz. These counts move charge from anions to cations, so they compare only between sites with like neighbours, and to about 0.03 electron. A positive imbalance makes Vzz more positive, but uneven p orbitals, which aren't counted, often outweigh it.", "At Si1, Si2 and Si3, a coarser mesh of k-points may change the gradient by up to a quarter, or by 0.04 × 10²¹ V/m² where it is small.", "Where the asymmetry is near 1, Vzz's sign and axis say little.", "The remaining notes are on the crystal's structure and ground state.", "In its magnetic order, a distortion shifts atoms by up to 0.02 Å, which is averaged out in the structure that is given."]}, "run_times": {"this_property": ["Our DFT code, r²SCAN single point with electric field gradients, 2 runs (28 atoms, spin-polarised): 1.9 min (120 k-points) and 3.0 min (192 k-points) on 16 vCPUs (AMD EPYC).", "Our DFT code, r²SCAN single point (28 atoms, 192 k-points, spin-polarised): 3.6 min on 16 vCPUs (AMD EPYC).", "Together these used 2.3 vCPU-hours."]}}